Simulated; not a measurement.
{"formula": "Ca(OH)2", "space_group": "P-3m1", "property": "the bulk modulus, at the volume where the RPA's energy is least", "method": {"name": "the RPA on the bulk modulus, starting from the crystal as relaxed in r²SCAN+rVV10", "program": "VASP 6.6.1; our DFT code", "by_quantity": ["bulk modulus: RPA; Reuss's bound; only a stand-in for this quantity"], "in_general": "Exact exchange plus correlation in the random-phase approximation (RPA), on r²SCAN's orbitals, at five volumes, without vibrations. The ground state's own method gives the curve's shape. Against measurements listed by Goldzak et al. (2022) and Levämäki et al. (2014), it missed on average by 2% for seven simple insulators, 4% for ten nonmagnetic transition metals and 7% for five soft metals. r²SCAN missed by 3, 8 and 6%. VASP gives the exchange and correlation energies, or our DFT code for a soft metal, and in a check the other repeats them. Our own scripts choose the cells, combine and extrapolate the runs, and fit the curve.", "caveats": ["The error is judged from the energies' scatter and their changes with the settings, and from the error of the volume, on which a modulus depends steeply. It leaves out the RPA's own error."]}, "notes": ["The error is judged from the energies' scatter and their changes with the settings, and from the error of the volume, on which a modulus depends steeply. It leaves out the RPA's own error. The calculations went as far as 48 k-points."], "structure": {"cell": {"a": 3.568, "c": 4.762}, "sites": [["Ca", "1a", 0, 0, 0], ["O", "2d", "1/3", "2/3", 0.2402], ["H", "2d", "1/3", "2/3", 0.4426]], "relaxed_in": "r²SCAN+rVV10", "starting_structure": "a measured one from the Crystallography Open Database"}, "values": {"bulk_modulus_by_the_RPA_in_GPa": "30 (Reuss's bound; only a stand-in for this quantity)"}, "notes_on_the_results": {"notes": ["VASP calculated the energy by the RPA, with exact exchange, on r²SCAN's orbitals, at 8.60, 9.50, 10.50, 11.60 and 12.82 Å³ per atom. The cell's shape changes as it does under a slight pressure in r²SCAN+rVV10. At each volume, r²SCAN+rVV10 relaxed the atoms.", "Bulk modulus by the RPA: 30 ± 4 GPa, at zero pressure and without vibrations. That is at 10.92 Å³ per atom, where its energy is least.", "From the same cells r²SCAN+rVV10 gives 40 GPa, at its own 10.50 Å³ per atom, and 29 at the RPA's volume.", "Both methods' values here are for a cell whose shape is free, which is Reuss's bound. This crystal yields unevenly, so in r²SCAN+rVV10 Hill's mean, which a ground state's stiffness gives, is about 10% higher. That difference comes from the definition, and not from the method.", "At those volumes the RPA's energy lies 89, 24, 0, 1 and 17 meV per atom above the lowest of them, and r²SCAN+rVV10's figures are 72, 16, 0, 11 and 34.", "r²SCAN+rVV10's curve is scaled and tilted to fit the RPA's energies, which scatter about it by 0.5 meV per atom. The symmetry is kept, so nothing here tests whether the crystal is stable."], "on_the_method": {"uncertainty_of_the_calculation": {"bulk modulus": "3.9 GPa"}}}, "run_times": {"this_calculation": ["Our DFT code, r²SCAN+rVV10 relaxation in a fixed cell, 6 runs (5 atoms, 864 k-points): from 5 s (1 step) to 14 s (4 steps) on 4 vCPUs, summing to 66 s.", "Our DFT code, r²SCAN+rVV10 relaxation in a fixed cell (5 atoms, 864 k-points, 4 steps): 5 s on 16 vCPUs (AMD EPYC)."]}}